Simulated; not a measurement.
{"step": "Al(Me-amd)(CH3)2* → Al(CH3)2* + Me-amd*", "abbreviations": {"Me-amd": "N,N'-dimethylacetamidinate, C4H9N2"}, "face": "CoAl(110)", "about": "Part of a network of reactions for the thermal atomic layer deposition of CoAl on itself. The slab was cut from the crystal at rev-vdW-DF2's lattice (a = 2.839 Å), and is 6.2 Å thick, with its lowest 50% of atoms held and Al and Co outermost. It's the face that NiAl and RhAl have lowest in rev-vdW-DF2, and its surface energy is 5% above that of CoAl's own lowest, (210), at the middle of the film's range of chemical potentials. In rev-vdW-DF2's tests of this slab with Cl, CO and an adatom, a finer k-mesh than the energies' moved an energy of adsorption by up to 0.02 eV (0.8%), a wider cell (where the site was the same) by 0.006 eV (0.3%), and more held layers by 0.04 eV (1.9%), where the percentages are of those energies' mean size. The clean slab has no moment in rev-vdW-DF2, but r²SCAN+rVV10 has a magnetic state that is 41 meV an atom lower, which isn't used.", "method": "Plane-wave PAW DFT in our DFT code. rev-vdW-DF2 made the structures and vibrations, from starts that learned potentials proposed, and r²SCAN+rVV10, optB88-vdW and RPBE are single points on those structures. optB88-vdW is close kin to rev-vdW-DF2, so their agreement shows little, and RPBE has no dispersion, so it binds large fragments too weakly. A star marks what is adsorbed. Each fragment is alone in its cell on a clean face, where a film that grows is crowded and rough. Energies are electronic, with no zero-point energy unless they say so. The slab is Al32Co32, with its lowest 32 atoms held, in a cell of 0.91 nm² by 25 Å, with a dipole correction. Its k-mesh is 2×2 shifted for structures and 3×3 shifted for energies, which are extrapolated from a Gaussian smearing of 0.2 eV. Each energy had a search for lower electronic states. rev-vdW-DF2's also tested for a magnet, and the other methods have spin only where it found one. Wavenumbers are with the slab held still, so by the reduced mass the stretch of a bond to one of its atoms is too low, by up to about half where that atom is much the lighter. Reactants and products are each at their lowest found, and apart, from runs that aren't among those timed here. Free molecules and solids were relaxed in rev-vdW-DF2 too, in cells and meshes of their own, and each method has one cutoff for them and the slab. Atoms count as bonded within 1.22 times the sum of their covalent radii plus 0.1 Å, and hollows of different stacking aren't told apart.", "search": "The learned potential PET-MAD began 32 scans, and refined the lowest, which it also tried at 24 other places. Another learned potential climbed from 32 copies of the lowest tops. A second search began from a low pose of Al(Me-amd)(CH3)2* that DFT had relaxed. DFT tried 7 of the lowest paths, and a lower one may exist. Moves between sites and conformers are taken to be faster than the step. One calculator jumped between all these structures, which is the likely cause of any warning on its trajectory's energy.", "known_errors": ["Against 15 barriers of small molecules on Ru, Rh, Ir and NiAl, derived from measurements (three are those of functionals that match molecular beams, one of them RPBE), the mean absolute error was 0.41 eV (46% of the mean size) in rev-vdW-DF2, 0.50 (55%) in r²SCAN+rVV10, 0.35 (39%) in optB88-vdW and 0.16 (18%) in RPBE. On average rev-vdW-DF2 put the 7 from the gas 0.56 eV (77%) too low, the 5 splittings on the surface 0.29 eV (31%) too low and the 3 recombinations 0.28 eV (22%) too high. In rev-vdW-DF2, 29 differences between them of over 0.2 eV (0.87 on average) were 58% off, and 86% had the right sign. So rev-vdW-DF2 missed our pass mark (0.2 eV and 25%, with differences under 50% off and 85% right in sign). RPBE met it. Trends between faces are barely tested. No measured case had a halogen, a precursor or a large ligand, or was on Mo or a silicide.", "In all 26 whole reactions that were checked against tabulated enthalpies (of metal halides, carbonyls and RuO₄), all four methods put the way from the gaseous precursor to the film too far uphill, by a mean 1.6 to 1.9 eV a molecule (47% to 57% of the mean size). Their spread doesn't show this error, and how it's shared among the steps is unknown.", "A random 162 steps were searched again on PET-MAD alone, about three times as hard and from another seed. In rev-vdW-DF2 its top was over 0.1 eV lower (about 14% of a typical barrier) in 24, and that much higher in 11. Only 10 of the lower ones were converged saddles that lead to the products, and those were at most 0.5 eV lower.", "As a test of the program alone, VASP made r²SCAN+rVV10 single points on the same structures for 1099 steps of smaller fragments without spin. Its barriers differed from our DFT code's by a mean 0.004 eV (0.6% of their mean size), and by at most 0.03."], "outcome": "The top is a saddle that was converged on DFT's forces, with a negative curvature along its mode. DFT relaxations from its two sides gave the structures before and after it. Those could stop at 0.05 eV/Å, so either may be a shelf and no true minimum.", "top_above_the_reactants_eV": {"r²SCAN+rVV10": 0.51, "optB88-vdW": 0.34, "RPBE": 0.55}, "top_above_the_free_molecule_eV": {"r²SCAN+rVV10": -1.83, "RPBE": 0.57, "signs": "differ, but only by RPBE's"}, "reaction_energy_eV": {"rev-vdW-DF2": 0.14, "r²SCAN+rVV10": 0.25, "optB88-vdW": 0.09, "RPBE": -0.2, "range": "0.45 eV, 265% of their mean size (0.16 eV without RPBE)", "signs": "differ, but only by RPBE's"}, "rates": {"about": "By transition-state theory, at kT/h over the highest in free energy of the top and the two sides, with no tunnelling, diffusion or count of equivalent paths. Where two fragments meet, a constant is per site, and is to be multiplied by both coverages. The adsorbate's atoms vibrate harmonically on a rigid slab, with imaginary modes and those under 50 cm⁻¹ raised to that, which understates the entropy of what is loosely bound.", "°C": [200, 300, 400], "forward": {"rev-vdW-DF2_zero_point_change_to_the_top_eV": 0.04, "rev-vdW-DF2_prefactor_over_the_top_at_300_°C_per_s": "4.4e+11", "log10_rate_constant_per_s": {"rev-vdW-DF2": [6.2, 7.2, 7.8], "r²SCAN+rVV10": [5.7, 6.8, 7.5], "optB88-vdW": [7.5, 8.3, 8.8], "RPBE": [5.4, 6.5, 7.2], "range": [2.1, 1.8, 1.6], "range_without_RPBE": [1.8, 1.5, 1.3]}}, "backward": {"rev-vdW-DF2_zero_point_change_to_the_top_eV": 0.03, "rev-vdW-DF2_prefactor_over_the_top_at_300_°C_per_s": "3.4e+10", "log10_rate_constant_per_s": {"rev-vdW-DF2": [6.9, 7.5, 7.9], "r²SCAN+rVV10": [7.5, 8.0, 8.3], "optB88-vdW": [7.6, 8.1, 8.4], "RPBE": [2.4, 3.8, 4.7], "range": [5.2, 4.3, 3.7], "range_without_RPBE": [0.7, 0.6, 0.5]}}, "from_the_gas": {"about": "Of an ideal gas that is trapped at every collision, and then either leaves or takes this step, on 15 sites a nm².", "collisions_per_site_and_s_at_10_Pa": [6800.0, 6200.0, 5700.0], "log10_chance_per_collision": {"rev-vdW-DF2": [0.0, 0.0, 0.0], "r²SCAN+rVV10": [0.0, 0.0, 0.0], "optB88-vdW": [0.0, 0.0, 0.0], "RPBE": [-15.2, -14.0, -13.1], "range": [15.2, 14.0, 13.1], "range_without_RPBE": [0.0, 0.0, 0.0]}}}, "in_rev-vdW-DF2": {"apart": {"Al(Me-amd)(CH3)2*": "Al to 2 Al and 2 Co; C to 2 Co; H to 1 Co; N to 1 Co", "Al(CH3)2*": "Al to 2 Al and 2 Co", "Me-amd*": "N to 1 Co (×2)"}, "along_the_path": {"before": {"eV_against_the_top_on_the_structures_mesh": -0.06, "parting_Al1–N20_Å": 2.14, "bonded": "Al to 1 Al and 2 Co; N to 1 Al; N to 1 Co"}, "top": {"eV_against_the_top_on_the_structures_mesh": 0.0, "parting_Al1–N20_Å": 2.54, "bonded": "Al to 2 Al and 2 Co; N to 1 Al and 1 Co; N to 1 Co"}, "after": {"eV_against_the_top_on_the_structures_mesh": -0.17, "parting_Al1–N20_Å": 4.87, "bonded": "Al to 2 Al and 2 Co; N to 1 Al and 1 Co; N to 1 Co"}}, "at_the_top": {"bonds_to_the_slab_Å": {"Al1–Co(s)": [2.39, 2.94], "Al1–Al(s)": [2.85, 3.12], "N14–Al(s)": [1.99], "N14–Co(s)": [2.28], "N20–Co(s)": [2.04]}, "own_bonds_Å": {"Al1–C2": 2.01, "Al1–C6": 1.99, "C10–N14": 1.48, "N14–C15": 1.37, "C15–C16": 1.5, "C15–N20": 1.34, "N20–C21": 1.48}, "bader_charge_e": -0.23, "bader_charges_e": {"Al1": 2.05, "C2": -0.69, "C6": -0.67, "C10": 0.29, "N14": -1.3, "C15": 0.9, "C16": 0.01, "N20": -1.19, "C21": 0.3}, "work_function_eV": {"clean": 5.0, "with_it": 3.93}, "d_band_centre_of_the_bonded_atoms_when_clean_eV": -0.72, "largest_move_of_a_slab_atom_Å": 0.23, "wavenumbers_cm-1": "43i 51 78 87 107 121 141 157 161 165 182 190 210 218 233 244 264 272 320 340 359 422 523 535 540 556 583 606 624 632 709 791 935 993 1007 1075 1079 1096 1101 1121 1153 1164 1309 1346 1362 1382 1387 1394 1395 1399 1400 1411 1420 1432 1441 1444 1461 2842 2890 2892 2904 2940 2944 2960 2965 2974 2987 2994 3009 3019 3042 3053"}}, "notes": ["No barrier was sought between the gas and its adsorbed state."], "doubts": ["Some of these results are doubtful; see the notes after them."], "notes_on_the_results": {"doubts": ["Al(Me-amd)(CH3)2* is 0.14 eV higher in rev-vdW-DF2 in the lowest pose found with no bond past the usual limit."]}, "run_times": ["a search for a fragment's poses with the learned potential PET-MAD (88 atoms): 772 s on 16 vCPUs (Intel Xeon).", "a search for a step's saddles with the learned potential PET-MAD, 2 runs (88 atoms): 1,759 to 2,926 s each on 16 vCPUs (AMD EPYC, Intel Xeon).", "rev-vdW-DF2 search for a saddle and its ends in our DFT code, with the learned potential PET-MAD choosing the steps, 3 runs (88 atoms): 138 to 986 s each on 16 vCPUs (Intel Xeon).", "rev-vdW-DF2 relaxation of a slab in our DFT code (64 atoms): 17 s on 16 vCPUs (AMD EPYC).", "rev-vdW-DF2 single point on a slab in our DFT code, with a search for lower electronic states, 3 runs (64 to 88 atoms): 11 to 411 s each on 16 vCPUs (AMD EPYC).", "r²SCAN+rVV10 single point on a slab in our DFT code, with a search for lower electronic states, 2 runs (64 to 88 atoms): 66 to 235 s each on 16 vCPUs (AMD EPYC, Intel Xeon).", "optB88-vdW single point on a slab in our DFT code, with a search for lower electronic states, 2 runs (64 to 88 atoms): 23 to 41 s each on 16 vCPUs (AMD EPYC).", "RPBE single point on a slab in our DFT code, with a search for lower electronic states, 2 runs (64 to 88 atoms): 18 to 61 s each on 16 vCPUs (AMD EPYC, Intel Xeon).", "searches for saddles and their ends with a learned potential, and not DFT (88 atoms): 9 s on one shared H100.", "rev-vdW-DF2 force constants of an adsorbate by finite differences in our DFT code, 4 runs (88 atoms): 352 to 1,826 s each on 16 vCPUs (AMD EPYC, Intel Xeon)."]}